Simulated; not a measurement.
{"formula": "YRuRhSn", "space_group": "F-43m", "property": "optical response and colour of a metal", "method": {"name": "r²SCAN", "program": "dft", "known_error": "In our tests on 21 metals, its reflectance near 633 nm missed the measured one by 4 percentage points in the median, but by 19 to 28 in copper, TiN and AuAl₂, and in an earlier test by 38 in VN."}, "notes": ["The spectrum is that of independent particles, without local fields or spin–orbit coupling. The free electrons' damping isn't calculated, but taken as 0.1 eV. The transitions between bands are smeared by 0.1 eV, and their lifetimes, which would smooth peaks and dips, are left out.", "A reflectance is a flat surface's at normal incidence, and the colour is that of its mirror reflection in daylight. They and ε are means over polarisations. The film is free-standing and has that mean ε, and the sunlight is AM1.5G. The sphere is far smaller than the wavelength, and a value for a range is a mean over photon energy. The dip is the lowest clear local minimum from 390 to 750 nm, and its place is only rough.", "The lowest plasmon is taken as the first energy at which ε₁ rises through zero with an ε₂ under 2, or under 5 if that zero is sharp. The strongest peak of energy loss can lie far higher. Over 8 eV ε₁ often grazes zero, so the plasmon can be many eV wide, and another zero could have counted. Its energy hasn't been tested against measurement."], "structure": {"cell": {"a": 6.576}, "sites": [["Y", "4a", 0, 0, 0], ["Ru", "4c", 0.25, 0.25, 0.25], ["Rh", "4d", 0.75, 0.75, 0.75], ["Sn", "4b", 0.5, 0.5, 0.5]], "relaxed_in": "r²SCAN", "starting_structure": "a calculated one from the Alexandria database"}, "values": {"unscreened_plasma_energy_of_free_electrons_eV": 2.09, "lowest_plasmon_eV": 13.78, "interband_onset_eV": null, "reflectance_percent": {"450 nm": 45, "550 nm": 42, "633 nm": 48, "650 nm": 49}, "permittivity_at_633_nm": {"ε1": 2.4, "ε2": 16}, "dip_in_reflectance": {"wavelength_nm": 570, "reflectance_percent": 41}, "interband_ε2": {"0.5 eV": 42, "0.75 eV": 42, "1 eV": 35, "1.25 eV": 32, "1.5 eV": 28, "2 eV": 15, "3 eV": 20, "5 eV": 12}, "colour_CIELAB": {"L*": 71, "a*": 4, "b*": -3, "C*": 5}, "sunlight_absorbed_by_an_opaque_piece_percent": 48, "daylight_through_a_10_nm_film_percent": 31, "absorption_of_a_small_sphere_in_water_um2_per_um3": {"400 to 700 nm": 12, "700 to 1350 nm": 4.8}, "mean_interband_ε2_from_800_to_2500_nm": 36}, "ground_state": {"method": "r²SCAN", "program": "dft", "energy_above_hull_meV_per_atom": 76, "magnetic_order": "none"}, "notes_on_the_results": {"notes": ["The mean ε₁ first rises through zero at 0.23 eV, but with an ε₂ of 51 that is too damped to count as a plasmon. The lowest zero that is sharp, or has little loss, is the plasmon at 13.78 eV.", "Up to 8 eV, the mean ε₂ of the transitions between bands has local peaks of 44 at 0.6 eV, 20 at 3.0 eV and 13 at 5.2 eV. It is already over 1 at 0.3 eV, the lowest energy that is looked at, so no onset is given. A clear window, in which it stays under 1 just above the plasmon, is looked for only where the plasmon lies under 5 eV.", "Between 0.5 and 5 eV, a small sphere of it in water absorbs with its most prominent peak at 3.80 eV, where its cross-section for each volume is 38 μm² per μm³ and ε is −0.26 + 9.5i. The sphere's plasmon needs ε₁ near −3.5 and a small ε₂."]}, "run_times": {"this_property": ["r²SCAN single point with independent-particle optics (4 atoms, 1,024 k-points, 67 bands, k·p interpolation between the k-points): 19 s on 4 vCPUs (AMD EPYC)."]}}